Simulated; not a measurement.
{"formula": "C14H12Cl3N5Os", "space_group": "C2/c", "property": "refractive index and optical absorption", "method": {"name": "r²SCAN+rVV10 by independent particles, moved to HSE06's gap, without excitons, local fields, phonons or spin–orbit coupling", "program": "dft", "known_error": "In our tests on three crystals of molecules or rare-gas atoms the refractive index was 6 to 9% too high, partly because their relaxed cells are denser than the measured ones."}, "notes": ["If p, d or f levels of Os form a band edge, spin–orbit coupling mixes them, which can brighten a weak or forbidden transition, though not one that parity forbids, and can shrink the spread between polarisations.", "If this gap lies between the filled and the empty d levels of Os, excitations within that shell can absorb light far below it.", "The onsets rest on HSE06's gap, which is too narrow in such crystals, and leave out excitons, which lower a real edge and so take back much of that error, or reverse it. In our two tests, that gap lay 0.3 and 0.4 eV above the measured edge of absorption.", "Coordinates of k are in the reciprocal axes of the conventional cell."], "caution": "The crystal's structure or ground state is in some doubt; see the notes after the results.", "values": {"refractive_index_at_long_wavelengths": 1.92, "electronic_permittivity": 3.7, "refractive_index_at_589_nm": 2.01, "refractive_index_at_589_nm_by_polarisation": {"along b": 1.9, "at 25° from c": 1.94, "at 12° from a": 2.18}, "birefringence_at_long_wavelengths": 0.207, "birefringence_at_589_nm": 0.274, "abbe_number": 11, "onset_of_direct_absorption_at_1_per_μm_eV": 2.84, "onset_above_band_gap_eV": 0.06, "onset_of_direct_absorption_at_10_per_μm_eV": 3.05, "direct_absorption_at_589_nm_per_μm": 0, "efficiency_of_an_ideal_solar_cell_0.5_μm_thick_by_direct_absorption_percent": 6.1}, "structure": {"cell": {"a": 14.286, "b": 12.387, "c": 9.171, "beta": 102.95}, "sites": [["Os", "4e", 0, 0.1995, 0.25], ["C", "8f", 0.0909, 0.389, 0.9515], ["C", "8f", 0.1263, 0.3321, 0.8467], ["C", "8f", 0.1521, 0.4502, 0.0644], ["C", "8f", 0.2123, 0.2065, 0.2298], ["C", "8f", 0.2144, 0.1011, 0.0317], ["C", "8f", 0.2256, 0.3375, 0.8539], ["C", "8f", 0.2503, 0.0438, 0.9244], ["N", "4e", 0, 0.3314, 0.25], ["N", "8f", 0.1227, 0.1753, 0.1699], ["N", "8f", 0.1238, 0.1119, 0.0501], ["H", "8f", 0.0149, 0.3857, 0.9502], ["H", "8f", 0.0619, 0.0833, 0.9839], ["H", "8f", 0.0804, 0.2832, 0.7618], ["H", "8f", 0.1211, 0.4922, 0.1461], ["H", "8f", 0.2028, -0.001, 0.8371], ["H", "8f", 0.2274, 0.2566, 0.3284], ["Cl", "4e", 0, 0.9898, 0.25], ["Cl", "8f", 0.0936, 0.1763, 0.4948]], "relaxed_in": "r²SCAN+rVV10", "starting_structure": "a measured one from the Crystallography Open Database"}, "ground_state": {"method": "r²SCAN+rVV10", "program": "dft", "energy_above_hull_meV_per_atom": 299, "magnetic_order": "none"}, "notes_on_the_results": {"notes": ["Every transition is moved up by 0.81 eV, which makes the least direct gap 2.78 eV, as in HSE06. That is also its band gap.", "The transition across r²SCAN+rVV10's least direct gap, at the zone-boundary point k = (1, 0, 0), is forbidden or nearly so: its Kane energy 2|p|²/m is under 0.01 eV. The first transition at that point whose mean Kane energy is 1 eV or more lies 1.66 eV higher.", "Some polarisation reaches 1 per μm at 2.82 eV, and at 3.04 eV all of them do, a spread of 0.22 eV. The first polarisation lies nearly perpendicular to the bc plane and the last along b, 90° apart.", "Up to 10 eV, the mean ε₂, smoothed by 0.1 eV, has 7 peaks, of which the lowest in energy and the most prominent are 0.94 at 3.1 eV, 3.3 at 4.5 eV, 3.7 at 6.0 eV and 3.5 at 7.2 eV.", "Sunlight (AM1.5G) offers 3.2 mA/cm² above the band gap of 2.78 eV, of which a film 500 nm thick on a mirror, with no reflection at its front, absorbs 2.7. With only the radiative loss of a perfect absorber with that gap, a film's efficiency would be 6.1%.", "The remaining notes are on the crystal's structure and ground state.", "Its volume ends 6% smaller and its cell's b ends 6% shorter than in the measured structure from which it began. The calculation leaves out thermal and zero-point expansion.", "In our tests on crystals of molecules, so narrow a gap in r²SCAN+rVV10 was typically 25 to 40% narrower than HSE06's."]}, "run_times": {"this_property": ["HSE06 single point with band energies (70 atoms, 12 k-points, bands at 3 k-points): 23 s on 32 vCPUs (AMD EPYC).", "r²SCAN+rVV10 single point with independent-particle optics (70 atoms, 24 k-points, 12-point k-mesh for the optics, 322 bands, k·p interpolation between the k-points): 44 s on 16 vCPUs (Intel Xeon).", "r²SCAN+rVV10 single point with independent-particle optics (70 atoms, 24 k-points, 1 k-point for the optics, 103 empty bands): 50 s on 16 vCPUs (Intel Xeon).", "Together these used 37 vCPU-minutes."]}}